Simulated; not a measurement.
{"formula": "Cu6SnWSe8", "space_group": "F-43m", "property": "point defect", "of": {"defect": "N on Se's site", "site": ["Se", "16e", 0.8775, 0.8775, 0.8775]}, "method": {"name": "HSE06 supercell at one k-point, with the atoms held where r²SCAN left them after a search in PBEsol, and corrected for its size", "program": "VASP 6.6.1, with our DFT code for the band gap and the permittivities, and pydefect 0.10.1 for the correction"}, "notes": ["Only the nearest neighbours are listed, so longer bonds may be left out.", "The remaining notes are on the crystal's structure and ground state.", "r²SCAN puts Cu's and Ag's filled d levels too high, so such a compound's gap is typically 0.6 to 1.1 eV too narrow, and can close."], "caution": "Some of these results are doubtful; see the notes after them.", "values": {"host_band_gap_eV": 1.05, "stable_charges": [0, -1], "transition_levels": [{"charges": "0/-1", "above_valence_band_eV": null, "below_conduction_band_eV": null}]}, "structure": {"cell": {"a": 11.293}, "sites": [["Cu", "24f", 0.2468, 0, 0], ["Sn", "4c", 0.25, 0.25, 0.25], ["W", "4a", 0, 0, 0], ["Se", "16e", 0.3816, 0.3816, 0.3816], ["Se", "16e", 0.8775, 0.8775, 0.8775]], "relaxed_in": "r²SCAN", "starting_structure": "a calculated one from the Open Quantum Materials Database"}, "ground_state": {"method": "r²SCAN", "program": "our DFT code", "energy_above_hull_meV_per_atom": 0, "magnetic_order": "none"}, "notes_on_the_results": {"notes": ["Charges from +1 to −1 were calculated, in a supercell of 64 atoms whose images lie 11.3 Å apart. There, at one mean-value k-point, away from Γ, VASP relaxed nine defect structures with PBEsol, and then, with r²SCAN, the best at each charge that the defect held. A relaxation stops, often at its first step in the second functional, once it is predicted to gain under 4 meV more in the first or 8 meV in the second, and that gain is counted. One that runs out of steps may have up to 50 meV left. The size correction (after Kumagai and Oba) uses a static permittivity of 9.5, from our DFT code's perturbation theory with r²SCAN. That functional gives this crystal a direct gap of only 0.38 eV, so the permittivity is a rough one, from a coarse k-mesh that avoids the points of high symmetry. Of two sites it is on the one that is lowest at a charge of −1, by 1.26 eV in PBEsol. Its other charges were started only there, and on another site its levels may differ.", "VASP then ran HSE06 on two of the defect's structures and on the perfect cell, with the atoms held. Those are the states that were stable in r²SCAN or might become so, and the hybrid hasn't tested any other charge. The valence-band top is the perfect cell's highest level, moved by r²SCAN's step from its k-point to the true top, and the gap of 1.1 eV is HSE06's by our DFT code. These values leave out spin–orbit coupling, which narrows the ground state's gap by 0.03 eV.", "A carrier is widely spread in the hybrid. In so small a cell its exchange with itself and the size correction then make its level too deep, so that isn't settled. In our tests such acceptors came out 0.15 to 0.35 eV deeper than measured.", "As the Fermi level rises through the gap, the defect's charge goes from 0 to −1. (0/−1) isn't settled, and came out 0.28 eV above the valence-band top and 0.78 eV below the conduction-band bottom. No positive state was found to be stable in the gap.", "Counting from the valence-band top, the study from r²SCAN's energies, in the same gap, has (0/−1) shallow, about 0.14 eV from the valence-band top by a hydrogen-like model.", "At a charge of −1, it has 1 W at 1.83 Å and 3 Cu at 2.03 Å, where Se had 1 W at 2.40 Å and 3 Cu at 2.41 Å, and lies 0.6 Å off the site. At a charge of 0, with one unpaired electron and 43% of the atoms' spin on five Se and three Cu, it has 1 W at 1.84 Å and 3 Cu at 2.04 Å, where Se had 1 W at 2.40 Å and 3 Cu at 2.41 Å, and lies 0.6 Å off the site.", "At a charge of 0, HSE06 leaves a force of 1.5 eV/Å, net of any in the perfect cell, on an atom, so that state might gain up to some tenths of an eV by relaxing. At a charge of 0 a carrier has a wide orbital, which in so small a cell gains up to 0.09 eV too much by exchange with itself, so it may be bound that much less.", "The remaining notes are on the crystal's structure and ground state.", "The ground state's band edges weren't searched for again with spin–orbit coupling, so its gap with that may be too wide."], "on_the_method": {"known_error": "Only two deep acceptors' levels were checked, which were 0.06 and 0.13 eV deeper than measured."}}, "run_times": {"this_property": ["Our DFT code, r²SCAN single point (16 atoms, 3×3×3 k-mesh): 7 s on 4 vCPUs (AMD EPYC).", "Our DFT code, HSE06 single point (16 atoms, 4×4×4 k-mesh): 77 s on 16 vCPUs (AMD EPYC).", "Our DFT code, r²SCAN single point with band energies (16 atoms, 4×4×4 k-mesh, bands at 4 k-points): 15 s on 4 vCPUs (AMD EPYC).", "Our DFT code, r²SCAN DFPT permittivity and Born charges with their ground state (16 atoms, 3×3×3 k-mesh): 2.1 min on 16 vCPUs (AMD EPYC).", "Our DFT code, r²SCAN DFPT Γ-point phonons with their ground state (16 atoms, 3×3×3 k-mesh): 19 min on 16 vCPUs (AMD EPYC).", "pydefect, finite-size charge corrections, 9 runs: 2 to 4 s each on 4 vCPUs (AMD EPYC), summing to 26 s.", "Its runs, timed or not, include those on the perfect crystal, and the semilocal search for the defect's structures."]}}